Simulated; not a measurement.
{"formula": "Ba3SrIr2O9", "space_group": "P-3m1", "property": "Bader charges", "method": {"name": "r²SCAN, with Bader's analysis of the density", "program": "our DFT code", "known_error": "In our tests on over 100 crystals, our DFT code's and VASP's mean charges of an element differed by 0.01 e in the median, and by about 0.3 e at most, in perchlorates, where our DFT code's match a calculation with all the electrons."}, "notes": ["A Bader charge is not an oxidation state: in a salt it's usually smaller, and in an alloy it also counts how the atoms share the space.", "Our own script averages the atoms' charges, and gives any maximum of the density on a bond between two like atoms of a non-metal or metalloid to those atoms.", "Electrons between the atoms, as in an electride, count as an atom's unless the density has a maximum there.", "The values leave out spin–orbit coupling.", "The remaining notes are on the crystal's structure and ground state.", "Without a U, r²SCAN can turn an insulating oxide or halide with moments into a metal.", "The magnetic orders were compared without spin–orbit coupling, which is strong on Ir, and can change which is lowest.", "r²SCAN can give a metal moments that are too large, or that the real one lacks, and can choose the wrong order."], "caution": "The crystal's structure or ground state is in some doubt; see the notes after the results.", "values": {"mean_charges_e": {"Ba": 1.6, "Sr": 1.57, "Ir": 2.02, "O": -1.15}, "mean_basin_volumes_Å3": {"Ba": 22.9, "Sr": 14.4, "Ir": 11.1, "O": 12.8}}, "structure": {"cell": {"a": 5.889, "c": 7.355}, "sites": [["Ba", "1a", 0, 0, 0], ["Ba", "2d", "1/3", "2/3", 0.3233], ["Sr", "1b", 0, 0, 0.5], ["Ir", "2d", "1/3", "2/3", 0.8472], ["O", "3e", 0.5, 0, 0], ["O", "6i", 0.1813, 0.8187, 0.6962]], "relaxed_in": "r²SCAN", "starting_structure": "a calculated one from the Alexandria database"}, "ground_state": {"method": "r²SCAN", "program": "our DFT code", "energy_above_hull_meV_per_atom": 9, "magnetic_order": "ferromagnetic", "kind_of_order_is_decided_in_this_method": false}, "notes_on_the_results": {"notes": ["The remaining notes are on the crystal's structure and ground state.", "The magnetic order is undecided, since the lowest states are too close to rank with confidence.", "The Ir ions lie on a symmetry axis and, by a rough count from the net moment, may have their d level partly filled, and no run started from a Jahn–Teller distortion that alternates from ion to ion. So r²SCAN could have missed a gap that needs such a distortion, or an order of the orbitals or charges.", "Spin–orbit coupling takes the ground state's density of states at the Fermi level from 0.16 to 0.20 per eV per atom.", "By the formula's charges, its Ir has four 5d electrons, and in an octahedron spin–orbit coupling usually leaves such an ion with no moment (J = 0). So the real crystal may well have no moments on Ir, and no order of them. In our tests K₂OsBr₆ and Ba₂YIrO₆ kept their moments even with the coupling, though both are really non-magnetic (Warzanowski et al., doi:10.1103/PhysRevB.108.125120, 2023; and Hammerath et al., arXiv:1707.06027, 2017)."]}, "run_times": {"this_property": ["Our DFT code, r²SCAN single point with Bader charges (15 atoms, 576 k-points, spin-polarised): 27 s on 16 vCPUs (AMD EPYC)."]}}